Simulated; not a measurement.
{"formula": "SrNi(SeO4)2", "space_group": "R-3", "property": "refractive index and optical absorption", "method": {"name": "r²SCAN+U by independent particles, moved to HSE06's gap, without excitons, local fields, phonons or spin–orbit coupling", "program": "dft", "known_error": "We have no test on magnets, and in our tests on 54 other crystals with direct gaps over 1.2 eV, it missed the refractive index measured below the gap by 3% on average."}, "notes": ["In a magnet one shift for all transitions is crude, and those within an ion's own shell, which colour many such crystals, are missing.", "The onsets share the error of HSE06's gap. In our tests on 44 magnetic insulators of 3d metals, HSE06 missed the measured gap, mostly an edge of absorption, by 0.7 eV on average, and was usually too wide.", "The remaining notes are on the crystal's structure and ground state.", "In our tests on oxides of divalent Mn or Ni, the gap in r²SCAN with a U was mostly too narrow, by up to 1.8 eV.", "r²SCAN+U can choose the wrong magnetic order, or give one to a crystal that really has none."], "caution": "The crystal's structure or ground state is in some doubt; see the notes after the results.", "values": {"refractive_index_at_long_wavelengths": 1.82, "electronic_permittivity": 3.3, "refractive_index_at_589_nm": 1.84, "refractive_index_at_589_nm_by_polarisation": {"across c": 1.86, "along c": 1.8}, "birefringence_at_long_wavelengths": 0.054, "birefringence_at_589_nm": 0.058, "abbe_number": 47, "onset_of_direct_absorption_at_1_per_μm_eV": 5.74, "onset_above_band_gap_eV": 0.68, "onset_of_direct_absorption_at_10_per_μm_eV": 6.05, "direct_absorption_at_589_nm_per_μm": 0, "efficiency_of_an_ideal_solar_cell_0.5_μm_thick_by_direct_absorption_percent": 0.0}, "structure": {"cell": {"a": 4.925, "c": 21.7}, "sites": [["Sr", "3a", 0, 0, 0], ["Ni", "3b", 0, 0, 0.5], ["Se", "6c", 0, 0, 0.244], ["O", "6c", 0, 0, 0.32], ["O", "18f", 0.0028, 0.3239, 0.2234]], "relaxed_in": "r²SCAN+U (U = 2.4 eV on Ni)", "starting_structure": "a calculated one from the Alexandria database"}, "ground_state": {"method": "r²SCAN+U", "program": "dft", "energy_above_hull_meV_per_atom": 48, "magnetic_order": "ferromagnetic", "kind_of_order_is_decided_in_this_method": false}, "notes_on_the_results": {"notes": ["Every transition is moved up by 1.18 eV, which makes the least direct gap 5.35 eV, as in HSE06. The band gap in HSE06 is 5.06 eV, and without phonons nothing is absorbed between the two.", "The transition across r²SCAN+U's least direct gap, at Γ, is forbidden or nearly so: its Kane energy 2|p|²/m is under 0.01 eV. The first transition at that point whose mean Kane energy is 1 eV or more lies 0.27 eV higher.", "Direct absorption that is under 1 per μm, but can still matter in a thick piece, begins at the least direct gap of 5.35 eV.", "Some polarisation reaches 1 per μm at 5.68 eV, and at 5.86 eV all of them do, a spread of 0.18 eV. By axis, it is first reached at 5.68 eV across c and 5.86 eV along c.", "Up to 12 eV, the mean ε₂, smoothed by 0.1 eV, has peaks of 2.7 at 7.5 eV and 3.9 at 9.8 eV.", "The remaining notes are on the crystal's structure and ground state.", "The magnetic order is undecided, since the lowest states are too close to rank with confidence.", "The gap depends on the order: in r²SCAN+U and on the same k-points, another state, with opposed spins and no net moment, has a gap that is 0.06 eV wider."]}, "run_times": {"this_property": ["HSE06 single point (12 atoms, 32 k-points, spin-polarised): 16 s on 16 vCPUs (AMD EPYC).", "r²SCAN+U single point with independent-particle optics (12 atoms, 256 k-points, 100 bands, k·p interpolation between the k-points, spin-polarised): 34 s on 16 vCPUs (AMD EPYC).", "r²SCAN+U single point with independent-particle optics (12 atoms, 256 k-points, 1 k-point for the optics, 31 empty bands, spin-polarised): 23 s on 16 vCPUs (AMD EPYC).", "Together these used 19 vCPU-minutes."]}}